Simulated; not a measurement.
{"formula": "Ca2NiCoN2", "space_group": "Pmmm", "property": "shifts of the vibrations at Γ with pressure", "method": {"name": "harmonic modes at Γ, from force constants by displacements in r²SCAN, in cells with 1% less and more volume, with the shape and atoms relaxed, in the same magnetic order", "program": "The DFT code, with our own scripts for the modes and their slopes", "known_error": "We haven't tested a magnet's slopes against measurement, but in 14 insulators without moments, half of 62 measured slopes, all under 10 cm⁻¹ per GPa, were met within 0.4."}, "notes": ["A Grüneisen parameter is −d ln ν/d ln V, and a slope is that times the frequency over the bulk modulus, both at zero pressure and 0 K.", "In our tests, two codes' Grüneisen parameters differed by up to 0.15 for lines above 170 cm⁻¹, and mostly by up to 0.4 for those from 90 to 150, and none under 90 was compared. For a line near 90 cm⁻¹ that pressure softens fast, they were −5.9 and −4.4.", "Polar modes are taken at their transverse frequencies.", "The remaining notes are on the crystal's structure and ground state.", "r²SCAN can choose the wrong magnetic order, or give one to a crystal that really has none."], "caution": "Some of these results are doubtful; see the notes after them.", "values": {"highest_mode_slope_cm-1_per_GPa": null, "highest_mode_gruneisen_parameter": null, "least_gruneisen_parameter_of_modes_from_50_cm-1": null, "modes": [{"frequency_cm-1": 120, "symmetry": "B3u", "allowed_in": "infrared", "gruneisen_parameter": null, "slope_cm-1_per_GPa": null, "kinetic_energy_and_motion": "Co 52%, Ni 27%, N 16%"}, {"frequency_cm-1": 123, "symmetry": "B2u", "allowed_in": "infrared", "gruneisen_parameter": 1.0, "slope_cm-1_per_GPa": 1.2, "kinetic_energy_and_motion": "Ni 51%, Co 26%, N 17%"}, {"frequency_cm-1": 162, "symmetry": "B1u", "allowed_in": "infrared", "gruneisen_parameter": 0.8, "slope_cm-1_per_GPa": 1.2, "kinetic_energy_and_motion": "Ni 53%, Co 41%"}, {"frequency_cm-1": 173, "symmetry": "B2g", "allowed_in": "Raman", "gruneisen_parameter": 1.75, "slope_cm-1_per_GPa": 2.9, "kinetic_energy_and_motion": "Ca 100%"}, {"frequency_cm-1": 175, "symmetry": "B3g", "allowed_in": "Raman", "gruneisen_parameter": 1.81, "slope_cm-1_per_GPa": 3.0, "kinetic_energy_and_motion": "Ca 100%"}, {"frequency_cm-1": 213, "symmetry": "B3u", "allowed_in": "infrared", "gruneisen_parameter": 1.57, "slope_cm-1_per_GPa": 3.2, "kinetic_energy_and_motion": "Ca 57%, Ni 38%"}, {"frequency_cm-1": 221, "symmetry": "B2u", "allowed_in": "infrared", "gruneisen_parameter": 1.72, "slope_cm-1_per_GPa": 3.6, "kinetic_energy_and_motion": "Ca 58%, Co 37%"}, {"frequency_cm-1": 227, "symmetry": "B1u", "allowed_in": "infrared", "gruneisen_parameter": 1.95, "slope_cm-1_per_GPa": 4.2, "kinetic_energy_and_motion": "Ca 61%, Co 24%"}, {"frequency_cm-1": 304, "symmetry": "Ag", "allowed_in": "Raman", "gruneisen_parameter": 1.5, "slope_cm-1_per_GPa": 4.3, "kinetic_energy_and_motion": "Ca 100%"}, {"frequency_cm-1": 436, "symmetry": "B1u", "allowed_in": "infrared", "gruneisen_parameter": null, "slope_cm-1_per_GPa": null, "kinetic_energy_and_motion": "N 94%"}, {"frequency_cm-1": 457, "symmetry": "B3u", "allowed_in": "infrared", "gruneisen_parameter": 1.03, "slope_cm-1_per_GPa": 4.5, "kinetic_energy_and_motion": "N 89%"}, {"frequency_cm-1": 466, "symmetry": "B1u", "allowed_in": "infrared", "gruneisen_parameter": null, "slope_cm-1_per_GPa": null, "kinetic_energy_and_motion": "N 87%"}, {"frequency_cm-1": 470, "symmetry": "B2u", "allowed_in": "infrared", "gruneisen_parameter": null, "slope_cm-1_per_GPa": null, "kinetic_energy_and_motion": "N 88%"}, {"frequency_cm-1": 827, "symmetry": "B2u", "allowed_in": "infrared", "gruneisen_parameter": 1.31, "slope_cm-1_per_GPa": 10.3, "kinetic_energy_and_motion": "N 80%, Ni 20%; stretches Ni–N"}, {"frequency_cm-1": 833, "symmetry": "B3u", "allowed_in": "infrared", "gruneisen_parameter": null, "slope_cm-1_per_GPa": null, "kinetic_energy_and_motion": "N 82%, Co 18%; stretches Co–N"}], "bulk_modulus_GPa": 105, "percent_change_of_axes_for_1_percent_of_volume": {"a": 0.28, "b": 0.21, "c": 0.51}}, "structure": {"cell": {"a": 3.55, "b": 3.547, "c": 7.036}, "sites": [["Ca", "2q", 0, 0, 0.2486], ["Ni", "1f", 0.5, 0.5, 0], ["Co", "1h", 0.5, 0.5, 0.5], ["N", "1b", 0.5, 0, 0], ["N", "1g", 0, 0.5, 0.5]], "relaxed_in": "r²SCAN", "starting_structure": "a calculated one from the Open Quantum Materials Database"}, "ground_state": {"method": "r²SCAN", "program": "dft", "energy_above_hull_meV_per_atom": 0, "magnetic_order": "antiferromagnetic"}, "notes_on_the_results": {"notes": ["Those differ slightly, which adds to the error of any difference between the runs, and can by itself fail a check.", "The lines at 120, 436, 466, 470 and 833 cm⁻¹ move too unevenly on the two sides to have a single slope. Squeezing and stretching give Grüneisen parameters of 2.46 and −0.63 at 120 cm⁻¹; 0.29 and 1.86 at 436 cm⁻¹; 0.09 and 2.24 at 466 cm⁻¹; −0.52 and 3.00 at 470 cm⁻¹; 1.99 and 0.92 at 833 cm⁻¹. Any other figure for such a line is the mean of the two sides', and counts as no value.", "Its harmonic spectrum, by frozen waves, isn't settled, since shifts of the atoms by about 0.003 Å changed the energy or the moments by more than harmonic forces allow. So its stability isn't known, and the same may have spoilt the numbers here.", "The remaining notes are on the crystal's structure and ground state.", "In its magnetic order, a distortion shifts atoms by up to 0.01 Å, which is averaged out in the structure that is given.", "Calculated moments can open a gap as narrow as this crystal's in one that is really a metal, as r²SCAN's do in TaSe₂, though a real gap may also be wider."]}, "run_times": {"this_property": ["r²SCAN relaxation in a fixed cell, 8 runs (24 atoms, 128 k-points, spin-polarised): from 36 s to 11 min (both of those: 4 steps) on 16 vCPUs (AMD EPYC), summing to 19 min.", "r²SCAN finite-difference Γ-point phonons with their ground state (24 atoms, 128 k-points, spin-polarised): 2.5 h on 16 vCPUs (Intel Xeon).", "r²SCAN finite-difference Γ-point phonons with their ground state, 2 runs (24 atoms, 128 k-points, spin-polarised): 91 min to 1.9 h each on 16 vCPUs (Intel Xeon).", "Together these used 100 vCPU-hours."]}}